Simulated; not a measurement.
{"formula": "Gd3ScO6", "space_group": "Cmc2_1", "property": "Mössbauer parameters", "of": {"nucleus": "155Gd"}, "method": {"name": "r²SCAN", "program": "dft", "known_error": "In our tests its isomer shifts missed 17 measured ones by 0.02 mm/s on average, of a range of 0.7."}, "notes": ["The parameters are for atoms at rest. Velocities are for the γ ray of 86.5 keV. The coupling is eQVzz, for the ground level's tabulated quadrupole moment Q of +1270 mb (Stone, IAEA, INDC(NDS)-0833, 2021). A site's number counts its element's sites in the structure's order.", "The isomer shift is against a source in SmPd₃, from the density at the nucleus by a straight line that is fitted to the measured shifts of 17 sites. Thirteen of those sites are in closely related silicides, and none is in an oxide. In our tests on three metals, Vzz was 0.4 to 1.6 times the measured one.", "Spin–orbit coupling is left out, which can move the gradients at and beside Gd. In our tests it moved some heavy elements' by next to nothing, and Bi's in Bi₂Se₃ by over half.", "The gradients are those of the magnetic state, whose order, uneven filling of the orbitals or slight distortion can give a site a gradient or an asymmetry that the structure's symmetry forbids.", "The remaining notes are on the crystal's structure and ground state.", "The gap in r²SCAN is typically 20 to 30% too narrow, by our tests.", "r²SCAN can choose the wrong magnetic order, or give one to a crystal that really has none."], "caution": "The crystal's structure or ground state is in some doubt; see the notes after the results.", "structure": {"cell": {"a": 9.063, "b": 11.091, "c": 5.597}, "sites": [["Gd", "4a", 0, 0.1033, 0], ["Gd", "8b", 0.1993, 0.3877, 0.0514], ["Sc", "4a", 0, 0.3392, 0.5671], ["O", "4a", 0, 0.2777, 0.2264], ["O", "4a", 0, 0.4827, 0.8234], ["O", "8b", 0.1548, 0.25, 0.7412], ["O", "8b", 0.1599, 0.0135, 0.2743]], "relaxed_in": "r²SCAN", "starting_structure": "a calculated one from the Open Quantum Materials Database"}, "values": {"sites": {"Gd1": {"isomer_shift_mm_per_s": 0.54, "quadrupole_coupling_mm_per_s": -6.15, "Vzz_1e21_V_per_m2": -14.0, "asymmetry": 0.08, "Vzz_axis": "at 16° to its shortest bond (to O)"}, "Gd2": {"isomer_shift_mm_per_s": 0.51, "quadrupole_coupling_mm_per_s": 8.17, "Vzz_1e21_V_per_m2": 18.6, "asymmetry": 0.79, "Vzz_axis": "at 73° to its shortest bond (to O)"}}, "mean_isomer_shift_mm_per_s": 0.52}, "ground_state": {"method": "r²SCAN", "program": "dft", "energy_above_hull_meV_per_atom": 58, "magnetic_order": "antiferromagnetic", "kind_of_order_is_decided_in_this_method": false}, "notes_on_the_results": {"notes": ["No hyperfine field is given, since in our tests at Eu and Gd its contact part was 3 to 8 times the whole measured field.", "The remaining notes are on the crystal's structure and ground state.", "The crystal lies 58 meV per atom above another structure of this formula, one built by analogy with a form of Ho₃ScO₆, in space group R-3.", "The magnetic order is undecided, since the lowest states are too close to rank with confidence.", "The gap depends on the order: in r²SCAN and on the same k-points, another state, with a net moment of 7.0 μB per formula unit, has a gap that is 0.08 eV narrower."]}, "run_times": {"this_property": ["r²SCAN single point with electric field gradients (20 atoms, 128 k-points, spin-polarised): 56 s on 16 vCPUs (AMD EPYC)."]}}